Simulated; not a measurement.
{"formula": "C38H32O4Si4", "space_group": "P-1", "property": "effective masses", "method": {"name": "r²SCAN+rVV10 without spin–orbit coupling or phonons, as the bare bands' conductivity masses, averaged over each edge's carriers at 300 K", "program": "The DFT code and BoltzTraP2 26.3.1"}, "notes": ["A carrier's mass is the harmonic mean over directions.", "The distance to the next band is the least at one k-point, among the states within 0.1 eV of the edge.", "Values are capped at 50 mₑ. A heavier mass is only rough, and the interpolation's noise can make it far too light.", "Coordinates of k are in the reciprocal axes of the conventional cell.", "The remaining notes are on the crystal's structure and ground state.", "In a crystal of molecules, the gap in r²SCAN+rVV10 was typically 35 to 45% narrower than by G₀W₀ in our tests."], "caution": "Some of these results are doubtful; see the notes after them.", "structure": {"cell": {"a": 8.569, "b": 8.6, "c": 10.785, "alpha": 89.5, "beta": 81.22, "gamma": 78.24}, "sites": [["H", "2i", -0.0094, 0.5188, 0.296], ["H", "2i", 0.0253, 0.6945, 0.8936], ["H", "2i", 0.2074, 0.3441, 0.0255], ["H", "2i", 0.2445, 0.5843, 0.1919], ["H", "2i", 0.258, 0.4936, 0.5093], ["H", "2i", 0.2557, 0.0763, 0.4135], ["H", "2i", 0.2776, 0.7765, 0.8101], ["H", "2i", 0.2784, 0.5647, 0.6576], ["H", "2i", 0.2898, 0.9897, 0.1647], ["H", "2i", 0.3756, 0.6382, 0.5203], ["H", "2i", 0.3919, 0.164, 0.5819], ["H", "2i", 0.413, 0.9211, 0.9445], ["H", "2i", 0.4302, 0.7216, 0.3009], ["H", "2i", 0.4749, 0.3706, 0.9197], ["H", "2i", 0.5039, 0.3985, 0.1994], ["H", "2i", 0.5091, 0.1432, 0.3101], ["Si", "2i", 0.0382, 0.0947, 0.6866], ["Si", "2i", 0.0869, 0.7601, 0.5584], ["C", "2i", 0.0108, 0.7978, 0.0779], ["C", "2i", 0.0823, 0.7577, 0.9545], ["C", "2i", 0.0859, 0.882, 0.1551], ["C", "2i", 0.1035, 0.4354, 0.2994], ["C", "2i", 0.1034, 0.293, 0.3632], ["C", "2i", 0.1461, 0.2369, 0.864], ["C", "2i", 0.1972, 0.1872, 0.7372], ["C", "2i", 0.2263, 0.8028, 0.9075], ["C", "2i", 0.231, 0.9245, 0.1067], ["C", "2i", 0.2469, 0.473, 0.2405], ["C", "2i", 0.2452, 0.3057, 0.9282], ["C", "2i", 0.2519, 0.1887, 0.3657], ["C", "2i", 0.2653, 0.5996, 0.5613], ["C", "2i", 0.3011, 0.8857, 0.9827], ["C", "2i", 0.3498, 0.2027, 0.679], ["C", "2i", 0.3926, 0.3684, 0.2448], ["C", "2i", 0.3955, 0.2257, 0.3072], ["C", "2i", 0.3966, 0.3208, 0.8681], ["C", "2i", 0.4503, 0.2682, 0.7443], ["O", "2i", 0.0667, 0.8094, 0.4142], ["O", "2i", 0.1161, 0.9161, 0.6307]], "relaxed_in": "r²SCAN+rVV10", "starting_structure": "a measured one from the Crystallography Open Database"}, "values": {"electron_mass_mₑ": 2.0, "electron_masses_by_direction_mₑ": {"at 24° from [101]": 1.4, "at 14° from [10−1]": 2.0, "at 11° from the normal to the ac plane": 3.8}, "electron_density_of_states_mass_mₑ": 1.9, "effective_density_of_conduction_states_at_300_K_per_cm3": 6.5e+19, "conduction_bottom_at": "zone-boundary point k = (0, 0, 0.5)", "distance_to_the_next_conduction_band_eV": 0.29, "hole_mass_mₑ": 6.0, "hole_masses_by_direction_mₑ": {"at 10° from a": 2.5, "at 10° from the normal to the ac plane": 10, "normal to the ab plane": "over 50"}, "hole_density_of_states_mass_mₑ": 5.8, "effective_density_of_valence_states_at_300_K_per_cm3": 3.5e+20, "valence_top_at": "zone-boundary point k = (0.5, 0.5, 0)", "distance_to_the_next_valence_band_eV": 0.24}, "ground_state": {"method": "r²SCAN+rVV10", "program": "dft", "energy_above_hull_meV_per_atom": 150, "magnetic_order": "none"}, "notes_on_the_results": {"notes": ["Holes, whose edge lies at the zone-boundary point k = (0.5, 0.5, 0): 2.50 mₑ at 10° from a, 10.4 at 10° from the normal to the ac plane and 900 normal to the ab plane, with a harmonic mean of 6.03. Their density-of-states mass, with all bands and valleys, is 5.83 mₑ. At the edge's own wavevector, the next band lies 0.33 eV lower. Among the states within 0.1 eV of the edge, that vertical distance falls to about 0.24 eV."], "on_the_method": {"known_error": "We have no test on crystals of molecules or on bands as narrow as its holes', whose masses depend strongly on the functional, and whose real carriers often hop as small polarons."}}, "run_times": {"this_property": ["r²SCAN+rVV10 single point with band energies, 5 runs (78 atoms, 18 k-points): from 29 s (bands at 90 k-points) to 3.6 min (bands at 286 k-points) on 16 vCPUs, summing to 7.0 min.", "BoltzTraP2, band interpolation and Boltzmann transport (78 atoms, 5 bands, 374 irreducible k-points): 4 s on 4 vCPUs (Intel Xeon).", "Together these used 1.9 vCPU-hours."]}}